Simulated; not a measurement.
{"formula": "KLiFeCl4", "space_group": "P2_1", "property": "band gap", "method": {"name": "HSE06, without phonons or spin–orbit coupling", "program": "dft", "known_error": "In our tests on 44 magnetic insulators of 3d metals, HSE06 missed the measured gap, mostly an edge of absorption, by 0.7 eV on average, and was usually too wide."}, "notes": ["Excitations within a partly filled d shell can absorb light far below this gap.", "Coordinates of k are in the reciprocal axes of the conventional cell.", "The remaining notes are on the crystal's structure and ground state.", "r²SCAN+U+rVV10 can choose the wrong magnetic order, or give one to a crystal that really has none.", "With a U, an order of the d orbitals can distort a crystal far more than it really does."], "values": {"band_gap_eV": 3.89, "gap_type": "direct", "valence_top_at": "zone-boundary point k = (0.5, 0.5, 0)", "conduction_bottom_at": "zone-boundary point k = (0.5, 0.5, 0)", "least_direct_gap_eV": 3.89, "sizes_of_the_largest_moments_within_atomic_spheres_μB": {"Fe": 3.57}}, "structure": {"cell": {"a": 6.053, "b": 6.176, "c": 8.775, "beta": 103.57}, "sites": [["K", "2a", 0.2078, 0, 0.445], ["Li", "2a", 0.2086, 0.8681, 0.8837], ["Fe", "2a", 0.2949, 0.3617, 0.1061], ["Cl", "2a", 0.0208, 0.0271, 0.0881], ["Cl", "2a", 0.1185, 0.494, 0.3198], ["Cl", "2a", 0.4131, 0.6859, 0.7062], ["Cl", "2a", 0.4599, 0.1871, 0.8916]], "relaxed_in": "r²SCAN+U+rVV10 (U = 2.5 eV on Fe)", "starting_structure": "a calculated one from the Alexandria database"}, "ground_state": {"method": "r²SCAN+U+rVV10", "program": "dft", "energy_above_hull_meV_per_atom": 67, "band_gap_eV": 3.22, "magnetic_order": "antiferromagnetic"}, "notes_on_the_results": {"notes": ["The remaining notes are on the crystal's structure and ground state.", "The crystal's relaxation began in space group P2_1/m with 14 atoms in the primitive cell, and didn't keep that symmetry."]}, "run_times": {"this_property": ["HSE06 single point with band energies (14 atoms, 18 k-points, bands at 6 k-points, spin-polarised): 72 s on 16 vCPUs (Intel Xeon)."]}}